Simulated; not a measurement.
{"formula": "Zr2FeIr", "space_group": "Fm-3m", "property": "plasma frequency and Fermi velocity", "method": {"name": "r²SCAN", "program": "The DFT code and BoltzTraP2 26.3.1", "known_error": "In our tests on 28 metals, its plasma frequencies missed the measured ones by 13% in the median and were mostly too high, most of all in the magnets Fe and FeSn, at 1.7 and 2.6 times the measured."}, "notes": ["BoltzTraP2 interpolated the bands from 1661 irreducible k-points. The sums over the Fermi surface are at 300 K, without spin–orbit coupling. The plasma frequency is Drude's, unscreened. All electrons are taken to have one mean free path λ, which isn't calculated. Correlations that make electrons heavier are left out.", "These are the figures of the magnetic order that is given, and can change much with that order.", "The remaining notes are on the crystal's structure and ground state.", "r²SCAN puts the magnetic metals Cr, Fe and Co too low in energy beside many of their compounds, so one that has been made can seem unstable, most of all where that element is among its competing phases.", "r²SCAN can give a metal moments that are too large, or that the real one lacks, and can choose the wrong order."], "structure": {"cell": {"a": 6.511}, "sites": [["Zr", "8c", 0.25, 0.25, 0.25], ["Fe", "4a", 0, 0, 0], ["Ir", "4b", 0.5, 0.5, 0.5]], "relaxed_in": "r²SCAN", "starting_structure": "a calculated one from the Alexandria database"}, "values": {"plasma_frequency_eV": 4.06, "rms_fermi_velocity_1e5_m_per_s": 5.01, "resistivity_times_mean_free_path_1e-16_ohm_m2": 15.6, "spin_polarisation_of_current_percent": 66}, "ground_state": {"method": "r²SCAN", "program": "dft", "energy_above_hull_meV_per_atom": 59, "magnetic_order": "ferromagnetic"}, "notes_on_the_results": {"notes": ["The mean plasma frequency is 3.70 eV for the majority spin and 1.67 eV for the minority spin, which add in squares. In these sums the two spins have 0.36 and 0.07 states per eV and atom, with root-mean-square velocities of 4.99 and 5.13 × 10⁵ m/s. With one relaxation time, the current's spin polarisation is 66%, in favour of the majority spin."]}, "run_times": {"this_property": ["r²SCAN single point with band energies, 2 runs (4 atoms, 3,456 k-points, spin-polarised): 20 s (bands at 45 k-points) and 20 s (bands at 104 k-points) on 4 vCPUs (AMD EPYC).", "r²SCAN single point with band energies, 8 runs (4 atoms, 3,456 k-points, spin-polarised): from 11 s (bands at 256 k-points) to 16 s (bands at 830 k-points) on 16 vCPUs, summing to 1.8 min.", "BoltzTraP2, band interpolation and Boltzmann transport, 5 runs (4 atoms): from 13 s (7 bands, 45 irreducible k-points) to 71 s (8 bands, 1,661 irreducible k-points) on 4 vCPUs (AMD EPYC), summing to 2.4 min.", "Together these used 40 vCPU-minutes."]}}